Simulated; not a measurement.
{"formula": "AgBiS2", "space_group": "R-3m", "property": "band gap under pressure", "method": {"name": "r²SCAN, from cells of slightly less and more volume with the shape and atoms relaxed, at 0 K", "program": "dft", "known_error": "In our tests of r²SCAN on nine mostly stiff crystals without moments, the gap's dE/d ln V was on average 1.0 eV from the measured one and its dE/dP 7 meV per GPa, though a soft crystal's error per GPa can be many times that."}, "notes": ["The remaining notes are on the crystal's structure and ground state.", "A measured crystal that otherwise matches it is reported with a distortion to a lower symmetry, which the calculated one lacks.", "r²SCAN puts Cu's and Ag's filled d levels too high, so such a compound's gap is typically 0.6 to 1.1 eV too narrow, and can close.", "With spin–orbit coupling a gap in r²SCAN is usually too narrow, so it needn't be nearer the real one than the gap without."], "caution": "Some of these results are doubtful; see the notes after them.", "values": {"gap_slope_with_pressure_meV_per_GPa": -14.1, "gap_slope_with_log_volume_eV": 0.94, "least_direct_gap_slope_with_log_volume_eV": 0.48, "hydrostatic_bulk_modulus_GPa": 66.8}, "structure": {"cell": {"a": 4.027, "c": 19.013}, "sites": [["Ag", "3a", 0, 0, 0], ["Bi", "3b", 0, 0, 0.5], ["S", "6c", 0, 0, 0.2525]], "relaxed_in": "r²SCAN", "starting_structure": "a calculated one from the Materials Project"}, "ground_state": {"method": "r²SCAN", "program": "dft", "energy_above_hull_meV_per_atom": 10, "band_gap_eV": 0.78, "band_gap_with_spin_orbit_eV": 0.37, "magnetic_order": "none"}, "notes_on_the_results": {"notes": ["With 2% less and more volume (steps of 0.02 in ln V), and the shape and atoms relaxed, the pressure changes by +1.40 and −1.27 GPa, which is a bulk modulus of 66.8 GPa. Each 1% of volume changes a by 0.25% and c by 0.50%.", "The r²SCAN gap changes by −19 meV when squeezed and by +18 meV when stretched, so dE/d ln V is 0.94 eV and dE/dP is −14.1 meV per GPa.", "The least direct gap changes by −10 meV when squeezed and by +9 meV when stretched, so its dE/d ln V is 0.48 eV and its dE/dP is −7.2 meV per GPa.", "A slope of under 1 eV in the volume is within the method's error, so even its sign is unsure.", "Spin–orbit coupling more than halves the gap in r²SCAN, so these values, which leave it out, may be far off.", "The remaining notes are on the crystal's structure and ground state.", "The crystal lies 10 meV per atom above another structure of this formula, one from our own calculations in space group P3_121."]}, "run_times": {"this_property": ["r²SCAN relaxation in a fixed cell, 5 runs (4 atoms, 500 k-points): from 14 s (1 step) to 40 s (3 steps) on 4 vCPUs (Intel Xeon), summing to 2.3 min.", "r²SCAN single point with band energies, 3 runs (4 atoms, 256 k-points, bands at 43 k-points): 8 to 11 s each on 4 vCPUs (Intel Xeon), summing to 29 s.", "Together these used 11 vCPU-minutes."]}}